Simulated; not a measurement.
{"formula": "NaVH3BP2O10", "space_group": "C2/c", "property": "a calculation that gave no result", "of": {"calculation": "magnetocrystalline anisotropy", "settings": {"functional": "r2SCAN", "self-consistent": false}}, "method": {"name": "magnetocrystalline anisotropy, for the crystal as relaxed in r²SCAN+U (U = 1 eV on V)", "program": "dft"}, "notes": ["The remaining notes are on the crystal's structure and ground state.", "In our tests on oxides, the gap in r²SCAN with a U missed measured ones by 0.5 eV on average, and was about as often too wide as too narrow.", "r²SCAN+U can choose the wrong magnetic order, or give one to a crystal that really has none."], "structure": {"cell": {"a": 10.396, "b": 8.25, "c": 9.13, "beta": 116.09}, "sites": [["Na", "4e", 0, 0.1338, 0.25], ["V", "4c", 0.25, 0.25, 0], ["H", "4d", 0.25, 0.25, 0.5], ["H", "8f", -0.0146, 0.3251, 0.9233], ["B", "4e", 0, 0.5263, 0.25], ["P", "8f", 0.2217, 0.0687, 0.6758], ["O", "8f", 0.0588, 0.3759, 0.8998], ["O", "8f", 0.1122, 0.4182, 0.2511], ["O", "8f", 0.1613, 0.197, 0.5386], ["O", "8f", 0.171, 0.102, 0.1115], ["O", "8f", 0.1721, 0.1047, 0.8063]], "relaxed_in": "r²SCAN+U (U = 1 eV on V)", "starting_structure": "a measured one from the Crystallography Open Database"}, "ground_state": {"method": "r²SCAN+U", "program": "dft", "energy_above_hull_meV_per_atom": 0, "magnetic_order": "antiferromagnetic"}, "notes_on_the_results": {"notes": ["The anisotropy is not settled, since second variation comes out unstable, and self-consistent runs alone aren't made for an order of so low a symmetry. The finest k-mesh has 32 points, with a smearing of 0.05 eV. An unstable response may be the method's fault, or the calculated collinear order may be no minimum."]}, "run_times": {"this_calculation": ["r²SCAN single point with force-theorem magnetic anisotropy, stopped by an error, 3 runs (36 atoms, 32 k-points, spin-polarised): 62 s to 2.1 min each on 16 vCPUs (AMD EPYC), summing to 4.7 min.", "r²SCAN single point (36 atoms, 32 k-points, spin-polarised): 39 s on 16 vCPUs (AMD EPYC).", "pymatgen, Ewald sums of magnetic dipoles: 2 s on 4 vCPUs (AMD EPYC).", "Together these used 85 vCPU-minutes."]}}